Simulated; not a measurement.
{"material": "amorphous SiO₂/largely crystalline HfO₂ with an oxide layer of Al, at 10.9×10¹⁴ cations/cm²", "family": "thinner and thicker dipole layers between amorphous silica and largely crystalline hafnia", "design": {"dopant": "Al", "codopant": null, "share": 50, "cations": 12}, "added_cations_1e14_per_cm2": {"Al": 10.88}, "method": "Learned potentials made this structure. NEP89 quenched the two films, and PET-MAD relaxed them, and then, with every mass set to 25 u, melted the middle of the stack at 5000 K, held it at 3200 K for 4.5 ps, cooled it to 1400 K in 9 ps and then to 100 K, and relaxed it. r²SCAN at 500 eV (PAW, Γ point, dipole correction) then relaxed it for up to 12 steps, towards 0.12 eV/Å. Atoms tagged 0 stayed where the potentials put them, and those tagged 2 moved as one body. The undoped stacks' and crystalline oxides' values were calculated beforehand in the DFT code, with the same PAW files. A threshold shift is the vacuum step of a blank, which is the same stack with a layer of HfO₂, less this stack's. The blank's layer has as many cations as this one. What HSE06 adds to the blank is taken from a blank with eight. No cell was tested for whether bonds still join the silica to the hafnia.", "check_against_measurements": "At this dose the method failed its check. With La, Al and Y, mean shifts from the blank were 0.37 V off, where predicting no shift gives 0.29, though the three came out in the measured order. From the stack with no layer, which wasn't the check's zero, they were 0.20 V off. The measured values were interpolated or scaled from other doses, and the other elements and quantities are unchecked at this one. Measured with Al alone, in other stacks: +40 mV for each 10¹⁴/cm² (Suarez-Segovia et al., IEEE Electron Device Letters), and +0.12 V for 0.56 nm of its oxide (Zheng et al., IEEE Transactions on Electron Devices, 2022).", "limits": "There is no silicon channel, gate metal or fixed charge, and the layer was put at the interface by hand. The potentials have no explicit long-range electrostatics. PET-MAD's energies favour large dipoles more than r²SCAN's do, so it probably exaggerates differences between layers. The slab's free faces can set its gap. The melt's height is fixed by an assumed volume for each oxide, which the added thickness mostly repeats.", "note": "This is one small glass. Its step scatters from glass to glass by 0.6 to 1.2 V, depending on the layer, so only the mean of many is a prediction. A state's shares are as the DFT code divides it among the atoms, and another division would give other shares.", "zero_of_the_shifts": "The blank only adds HfO₂ to HfO₂, which should shift nothing, yet its vacuum step lies 0.41 ± 0.05 V from that of the stack with no layer, for an unknown cause. So the zero of these shifts is unsure by about that much, and those from the blank were mostly more negative than the measured ones.", "threshold_shift_of_all_cells_V": {"mean": 0.295, "standard_error": 0.088, "cells": 125, "mean_from_the_stack_with_no_layer": 0.718}, "r2SCAN": {"vacuum_step_hafnia_less_silica_eV": -1.946, "slab_gap_eV": 3.981, "highest_filled_state_shares": {"O": 0.95, "Si": 0.01, "Hf": 0.0, "Al": 0.03}, "lowest_empty_state_shares": {"O": 0.39, "Si": 0.0, "Hf": 0.61, "Al": 0.0}, "threshold_shift_V": 0.232, "largest_force_left_eV_per_angstrom": 0.108, "dopants": {"Al": {"effective_coordination_number": 4.34, "oxygen_bond_angstrom": 1.805, "share_of_its_oxygens_on_Si": 0.42, "share_of_its_oxygens_on_Hf": 0.52}}, "Si_O_Si_bridges": 41, "oxygens_on_one_Si": 14, "O_O_bonds": 0}, "structure_from_the_learned_potentials": {"cell_angstrom": [10.5, 10.5, 29.0], "elements": "O Si Si O O Si Si O O Si O O O O O O Si Si O O O O O Si O O O O O Si O O Si Si Si O O O O O Si O Si O O Si O Si O O O O O O Si Si Si O Si O Si O O O O O Si Si Si O O O O O O O Hf O O Hf Hf O Hf O Hf O O Hf O O O Hf O O Hf O Hf O O Hf O O O O Hf O O O Hf Hf O O O Hf O Hf O Hf O O O Hf O Hf O Hf O O O Hf O O Hf O O Hf O Hf O O O Hf O O O O O O O O O O O Al O Al O O Al Al Al O O Al Al Al Al O O Al O O Al Al", "tags": "011101101001001000001100111100000101100011010011010001100011010011011000122121121211212112122221111211222212211222212111211221121211122122112122111111111111111111111111111111", "positions_angstrom": [[3.617, 1.126, 7.161], [0.111, 0.605, 11.465], [6.746, 9.528, 14.167], [8.004, 1.32, 9.938], [2.63, 7.328, 5.334], [7.15, 6.493, 11.695], [2.966, 1.496, 11.245], [6.095, 4.151, 5.571], [7.88, 7.568, 12.659], [1.507, 3.139, 5.957], [9.418, 0.23, 5.788], [1.727, 7.875, 9.814], [2.141, 4.634, 5.718], [0.182, 6.115, 5.78], [6.21, 3.095, 9.96], [10.441, 2.784, 5.624], [6.279, 2.517, 5.761], [1.749, 6.162, 6.11], [7.219, 9.412, 6.639], [8.988, 1.961, 7.711], [4.02, 5.112, 13.585], [8.017, 3.255, 11.856], [2.459, 2.173, 5.06], [8.832, 9.543, 6.74], [8.436, 2.172, 14.453], [4.323, 8.741, 10.762], [8.276, 6.017, 10.689], [1.72, 7.175, 14.516], [9.32, 8.074, 6.344], [2.61, 7.685, 8.43], [4.846, 8.746, 6.101], [6.202, 2.205, 7.36], [6.778, 5.261, 6.561], [5.547, 4.631, 13.899], [9.443, 6.507, 6.716], [10.493, 1.195, 9.93], [5.756, 9.343, 12.927], [1.699, 2.822, 7.552], [9.465, 6.393, 8.347], [7.808, 2.2, 5.309], [1.249, 6.699, 10.864], [5.835, 6.715, 10.799], [3.26, 8.761, 5.877], [0.321, 5.487, 10.258], [5.09, 1.649, 5.045], [9.194, 1.832, 6.086], [2.954, 1.586, 9.627], [4.301, 9.571, 12.198], [9.324, 9.931, 8.239], [8.818, 3.873, 9.473], [3.969, 6.852, 8.743], [2.619, 8.9, 7.355], [6.53, 4.688, 8.061], [9.788, 9.738, 11.515], [7.789, 2.891, 10.334], [3.077, 2.262, 8.188], [6.088, 8.315, 7.007], [6.265, 6.781, 6.517], [9.334, 5.4, 9.637], [4.24, 0.642, 11.779], [3.602, 1.123, 5.53], [2.94, 2.972, 11.862], [8.343, 5.433, 6.217], [1.749, 6.509, 7.718], [5.972, 5.197, 15.376], [9.354, 4.892, 13.77], [5.746, 3.326, 8.438], [9.23, 0.917, 8.945], [5.026, 7.661, 9.767], [5.972, 8.356, 8.64], [3.092, 10.142, 5.027], [4.138, 3.494, 8.288], [6.709, 0.557, 18.295], [0.33, 7.885, 21.949], [0.379, 9.636, 23.904], [9.598, 6.485, 19.502], [1.745, 9.634, 22.429], [4.187, 6.161, 20.01], [9.573, 9.584, 20.365], [6.994, 2.628, 22.448], [0.472, 8.049, 19.742], [5.582, 0.883, 21.959], [7.64, 2.579, 18.297], [4.205, 2.513, 20.246], [9.586, 4.379, 23.54], [7.162, 8.135, 18.25], [8.438, 9.632, 23.97], [0.228, 4.557, 19.74], [1.507, 6.169, 20.277], [8.105, 4.378, 22.161], [5.216, 6.796, 17.702], [6.994, 6.129, 22.447], [3.18, 9.633, 23.964], [8.44, 6.132, 23.969], [1.745, 2.634, 22.427], [4.044, 4.329, 18.202], [5.493, 7.748, 19.849], [6.494, 4.44, 18.15], [8.971, 4.078, 18.744], [6.997, 9.63, 22.443], [1.61, 9.695, 20.336], [2.141, 7.922, 18.364], [5.624, 2.628, 23.92], [5.578, 4.377, 21.961], [1.744, 6.135, 22.429], [2.86, 7.885, 22.145], [6.811, 6.156, 20.239], [8.108, 7.88, 22.156], [9.584, 7.881, 23.539], [5.143, 4.207, 19.879], [6.749, 9.58, 20.368], [5.58, 7.874, 21.961], [8.438, 2.628, 23.973], [9.586, 0.881, 23.538], [5.624, 6.126, 23.92], [3.066, 9.754, 17.864], [0.328, 4.383, 21.948], [5.188, 0.835, 19.839], [1.708, 0.586, 11.7], [1.387, 0.442, 18.092], [0.381, 2.634, 23.905], [2.783, 5.962, 18.4], [6.727, 2.583, 20.083], [4.327, 4.382, 23.542], [5.623, 9.63, 23.91], [8.01, 6.341, 14.606], [10.001, 8.966, 17.974], [2.862, 0.882, 22.143], [9.125, 1.233, 18.869], [4.327, 7.881, 23.542], [1.24, 4.808, 18.12], [4.21, 1.006, 17.934], [0.394, 0.82, 19.844], [2.858, 4.386, 22.145], [0.38, 6.132, 23.906], [8.277, 9.774, 18.928], [0.333, 0.888, 21.947], [4.328, 0.881, 23.54], [9.788, 0.549, 16.007], [1.022, 2.691, 20.216], [8.111, 0.88, 22.153], [7.972, 5.946, 18.49], [3.181, 2.633, 23.956], [3.181, 6.135, 23.961], [4.906, 9.403, 16.789], [10.095, 1.633, 12.735], [9.636, 7.386, 14.383], [3.187, 9.144, 13.265], [2.552, 5.936, 11.409], [0.297, 9.684, 13.88], [4.298, 9.428, 19.558], [6.747, 8.177, 15.17], [6.234, 0.348, 15.072], [9.574, 8.627, 12.896], [3.415, 5.7, 16.306], [9.579, 0.572, 14.288], [6.457, 2.286, 16.586], [5.753, 3.062, 13.866], [1.837, 8.957, 14.36], [0.389, 10.074, 16.843], [9.111, 3.165, 13.161], [6.625, 5.496, 12.972], [0.328, 7.216, 12.156], [2.734, 5.788, 14.751], [6.043, 8.071, 16.812], [0.314, 6.191, 13.69], [6.77, 2.076, 14.863], [1.546, 4.832, 13.755], [1.948, 9.536, 16.067], [5.087, 5.124, 16.966], [8.275, 9.879, 13.776], [8.172, 6.194, 16.554], [2.703, 4.548, 12.404], [5.595, 0.618, 16.852]]}, "structure_after_r2SCAN": {"cell_angstrom": [10.5, 10.5, 29.0], "elements": "O Si Si O O Si Si O O Si O O O O O O Si Si O O O O O Si O O O O O Si O O Si Si Si O O O O O Si O Si O O Si O Si O O O O O O Si Si Si O Si O Si O O O O O Si Si Si O O O O O O O Hf O O Hf Hf O Hf O Hf O O Hf O O O Hf O O Hf O Hf O O Hf O O O O Hf O O O Hf Hf O O O Hf O Hf O Hf O O O Hf O Hf O Hf O O O Hf O O Hf O O Hf O Hf O O O Hf O O O O O O O O O O O Al O Al O O Al Al Al O O Al Al Al Al O O Al O O Al Al", "tags": "011101101001001000001100111100000101100011010011010001100011010011011000122121121211212112122221111211222212211222212111211221121211122122112122111111111111111111111111111111", "positions_angstrom": [[3.617, 1.126, 7.161], [0.24, 0.556, 11.384], [6.926, 9.477, 14.021], [8.054, 1.294, 9.946], [2.63, 7.328, 5.334], [7.249, 6.507, 11.608], [3.078, 1.453, 11.214], [6.095, 4.151, 5.571], [8.02, 7.556, 12.568], [1.507, 3.139, 5.957], [9.418, 0.23, 5.788], [1.743, 7.871, 9.81], [2.141, 4.634, 5.718], [0.182, 6.115, 5.78], [6.253, 3.084, 9.952], [10.441, 2.784, 5.624], [6.279, 2.517, 5.761], [1.749, 6.162, 6.11], [7.219, 9.412, 6.639], [8.988, 1.961, 7.711], [4.2, 5.09, 13.459], [8.121, 3.215, 11.828], [2.459, 2.173, 5.06], [8.832, 9.543, 6.74], [8.612, 2.14, 14.379], [4.345, 8.724, 10.725], [8.358, 5.98, 10.634], [1.898, 7.135, 14.452], [9.32, 8.074, 6.344], [2.61, 7.685, 8.43], [4.846, 8.746, 6.101], [6.202, 2.205, 7.36], [6.778, 5.261, 6.561], [5.718, 4.585, 13.763], [9.443, 6.507, 6.716], [10.563, 1.184, 9.876], [5.939, 9.306, 12.775], [1.699, 2.822, 7.552], [9.465, 6.393, 8.347], [7.808, 2.2, 5.309], [1.331, 6.633, 10.802], [5.909, 6.728, 10.76], [3.26, 8.761, 5.877], [0.398, 5.425, 10.199], [5.09, 1.649, 5.045], [9.194, 1.832, 6.086], [3.008, 1.552, 9.608], [4.448, 9.559, 12.134], [9.324, 9.931, 8.239], [8.869, 3.836, 9.437], [3.969, 6.852, 8.743], [2.619, 8.9, 7.355], [6.53, 4.688, 8.061], [9.942, 9.679, 11.438], [7.836, 2.871, 10.309], [3.077, 2.262, 8.188], [6.088, 8.315, 7.007], [6.265, 6.781, 6.517], [9.402, 5.354, 9.593], [4.376, 0.63, 11.733], [3.602, 1.123, 5.53], [3.044, 2.918, 11.845], [8.343, 5.433, 6.217], [1.749, 6.509, 7.718], [6.216, 5.128, 15.224], [9.543, 4.839, 13.667], [5.746, 3.326, 8.438], [9.264, 0.912, 8.932], [5.043, 7.643, 9.746], [5.972, 8.356, 8.64], [3.092, 10.142, 5.027], [4.138, 3.494, 8.288], [7.033, 0.5, 18.071], [0.734, 7.842, 21.747], [0.783, 9.594, 23.702], [9.962, 6.429, 19.305], [2.149, 9.592, 22.227], [4.544, 6.1, 19.868], [9.929, 9.533, 20.166], [7.398, 2.585, 22.245], [0.81, 7.996, 19.543], [5.986, 0.84, 21.757], [7.965, 2.525, 18.073], [4.583, 2.458, 20.095], [9.989, 4.336, 23.337], [7.464, 8.099, 18.057], [8.842, 9.589, 23.767], [0.57, 4.502, 19.533], [1.87, 6.106, 20.084], [8.509, 4.335, 21.959], [5.507, 6.741, 17.563], [7.398, 6.086, 22.245], [3.584, 9.59, 23.761], [8.843, 6.089, 23.767], [2.148, 2.591, 22.224], [4.363, 4.271, 18.051], [5.828, 7.688, 19.66], [6.818, 4.39, 17.975], [9.303, 4.016, 18.555], [7.401, 9.587, 22.241], [1.987, 9.667, 20.099], [2.476, 7.863, 18.19], [6.028, 2.585, 23.718], [5.982, 4.335, 21.759], [2.148, 6.092, 22.227], [3.264, 7.842, 21.943], [7.187, 6.121, 20.054], [8.512, 7.837, 21.954], [9.988, 7.838, 23.337], [5.498, 4.145, 19.704], [7.13, 9.557, 20.176], [5.983, 7.831, 21.758], [8.842, 2.585, 23.77], [9.99, 0.839, 23.336], [6.028, 6.084, 23.718], [3.33, 9.728, 17.763], [0.732, 4.34, 21.746], [5.557, 0.772, 19.665], [1.832, 0.521, 11.642], [1.657, 0.449, 17.896], [0.785, 2.591, 23.703], [3.117, 5.91, 18.253], [7.095, 2.524, 19.871], [4.731, 4.339, 23.339], [6.027, 9.588, 23.708], [8.185, 6.28, 14.458], [10.337, 8.896, 17.789], [3.266, 0.84, 21.941], [9.432, 1.188, 18.709], [4.731, 7.838, 23.339], [1.571, 4.754, 17.923], [4.498, 0.955, 17.829], [0.713, 0.792, 19.65], [3.262, 4.344, 21.943], [0.784, 6.089, 23.704], [8.618, 9.727, 18.722], [0.737, 0.845, 21.745], [4.732, 0.838, 23.338], [9.967, 0.503, 15.924], [1.372, 2.648, 20.021], [8.515, 0.838, 21.95], [8.319, 5.877, 18.316], [3.585, 2.59, 23.754], [3.585, 6.092, 23.758], [5.145, 9.353, 16.668], [10.243, 1.585, 12.659], [9.797, 7.347, 14.295], [3.388, 9.119, 13.236], [2.654, 5.872, 11.301], [0.474, 9.634, 13.819], [4.655, 9.367, 19.418], [6.931, 8.128, 15.017], [6.411, 0.305, 14.914], [9.748, 8.579, 12.82], [3.708, 5.67, 16.163], [9.746, 0.529, 14.203], [6.641, 2.258, 16.427], [5.892, 3.014, 13.718], [2.022, 8.91, 14.273], [0.66, 10.055, 16.674], [9.278, 3.122, 13.075], [6.778, 5.465, 12.848], [0.462, 7.158, 12.108], [2.939, 5.761, 14.653], [6.293, 8.036, 16.673], [0.49, 6.15, 13.644], [6.929, 2.04, 14.705], [1.73, 4.805, 13.697], [2.218, 9.512, 15.946], [5.388, 5.068, 16.817], [8.458, 9.844, 13.673], [8.408, 6.127, 16.39], [2.847, 4.512, 12.325], [5.835, 0.571, 16.697]]}, "run_times": ["melt and quench of 2 cells with the learned potential PET-MAD, 64 runs (174 atoms): 3,056 to 6,190 s each on 4 vCPUs (AMD EPYC).", "r²SCAN relaxation, 128 runs (174 atoms): 103 to 1,002 s each on 16 vCPUs (AMD EPYC, Intel Xeon).", "HSE06 single point, 4 runs (174 atoms): 357 to 930 s each on 16 vCPUs (AMD EPYC, Intel Xeon)."]}